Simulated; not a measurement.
{"formula": "ThPaNi2As2", "space_group": "P-3m1", "property": "plasma frequency and Fermi velocity", "method": {"name": "r²SCAN", "program": "The DFT code and BoltzTraP2 26.3.1", "known_error": "In our tests on 28 metals, its plasma frequencies missed the measured ones by 13% in the median and were mostly too high, most of all in the magnets Fe and FeSn, at 1.7 and 2.6 times the measured."}, "notes": ["BoltzTraP2 interpolated the bands from 202 irreducible k-points. The sums over the Fermi surface are at 300 K, without spin–orbit coupling. The plasma frequency is Drude's, unscreened. All electrons are taken to have one mean free path λ, which isn't calculated. Correlations that make electrons heavier are left out.", "In reality an actinide's 5f bands are much changed by spin–orbit coupling and by correlation, which are left out, so these figures are only a rough guide wherever those bands reach the Fermi level.", "The remaining notes are on the crystal's structure and ground state.", "Few compounds of Pa have been made, so a missing competing phase is likelier than usual.", "DFT can miss strong correlation in the 5f bands of protactinium, so the real states at the Fermi level may be quite different."], "structure": {"cell": {"a": 4.013, "c": 8.104}, "sites": [["Th", "1a", 0, 0, 0], ["Pa", "1b", 0, 0, 0.5], ["Ni", "2d", "1/3", "2/3", 0.286], ["As", "2d", "1/3", "2/3", 0.7507]], "relaxed_in": "r²SCAN", "starting_structure": "a calculated one from the Alexandria database"}, "values": {"plasma_frequency_eV": 2.52, "rms_fermi_velocity_1e5_m_per_s": 2.49, "resistivity_times_mean_free_path_1e-16_ohm_m2": 20.2, "lowest_plasma_frequency_eV": 1.87, "highest_plasma_frequency_eV": 3.48, "resistivity_times_mean_free_path_along_best_axis_1e-16_ohm_m2": 10.8, "resistivity_times_mean_free_path_along_worst_axis_1e-16_ohm_m2": 35.7}, "ground_state": {"method": "r²SCAN", "program": "dft", "energy_above_hull_meV_per_atom": 0, "magnetic_order": "none"}, "notes_on_the_results": {"notes": ["The plasma frequency is 1.87 eV in the ab plane and 3.48 along c, with a root mean square of 2.52. On their own k-mesh, these sums have 0.74 states per eV and atom at the Fermi level.", "The resistivity times λ is 35.7 × 10⁻¹⁶ Ω m² in the ab plane and 10.8 along c, with a harmonic mean of 20.2."]}, "run_times": {"this_property": ["r²SCAN single point with band energies, 2 runs (6 atoms, 450 k-points): 16 s (bands at 98 k-points) and 21 s (bands at 202 k-points) on 4 vCPUs.", "r²SCAN single point with band energies (6 atoms, 450 k-points, bands at 320 k-points): 10 s on 16 vCPUs (Intel Xeon).", "BoltzTraP2, band interpolation and Boltzmann transport, 2 runs (6 atoms, 5 bands): 3 s (98 irreducible k-points) and 3 s (202 irreducible k-points) on 4 vCPUs (AMD EPYC).", "Together these used 5.5 vCPU-minutes."]}}